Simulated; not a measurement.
{"formula": "K4NaCu3F12", "space_group": "Im-3m", "property": "a calculation that gave no result", "of": {"calculation": "a fit to the energies of spin orders", "settings": {"transition": "Néel"}}, "method": {"name": "a fit to the energies of spin orders, for the crystal as relaxed in r²SCAN", "program": "The DFT code for the ground state"}, "notes": ["The remaining notes are on the crystal's structure and ground state.", "r²SCAN can choose the wrong magnetic order, or give one to a crystal that really has none."], "caution": "The crystal's structure or ground state is in some doubt; see the notes after the results.", "structure": {"cell": {"a": 8.104}, "sites": [["K", "8c", 0.25, 0.25, 0.25], ["Na", "2a", 0, 0, 0], ["Cu", "6b", 0, 0.5, 0.5], ["F", "12d", 0.25, 0, 0.5], ["F", "12e", 0.2707, 0, 0]], "relaxed_in": "r²SCAN", "starting_structure": "a calculated one from the Alexandria database"}, "ground_state": {"method": "r²SCAN", "program": "dft", "energy_above_hull_meV_per_atom": 0, "magnetic_order": "antiferromagnetic"}, "notes_on_the_results": {"notes": ["Like atoms have unlike moments in this crystal, so its orders don't differ by their spins' directions alone.", "The remaining notes are on the crystal's structure and ground state.", "In its magnetic order, a distortion strains the crystal by up to 1.0% and shifts atoms by up to 0.07 Å, which is averaged out in the structure that is given.", "Without a U, the gap in r²SCAN of a compound with moments on an open d shell can be several times too narrow."]}}